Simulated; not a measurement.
{"formula": "NaSmS2", "space_group": "R-3m", "property": "Seebeck coefficient against doping and temperature", "of": {"carriers": "holes"}, "method": {"name": "Boltzmann equation at a constant relaxation time, on r²SCAN's bands with spin–orbit coupling", "program": "VASP 6.6.1 and BoltzTraP2 26.3.1", "known_error": "In our only tests with gaps over 1 eV in r²SCAN, on three oxides and TiCoSb, whose gaps reach 2.2 eV, it fell short of all 14 measured coefficients, typically by a third."}, "notes": ["The bands are VASP's, with its own PAW files, since our DFT code can't give spin–orbit coupling with the PAW files that we made to hold 4f in the core. So their gap without the coupling can differ from the ground state's.", "BoltzTraP2 interpolated the bands from 250 k-points that symmetry leaves distinct, and misses further points near the edges by about 1 meV.", "Each mass is that of one parabolic band with as many holes and the same conductivity or Seebeck coefficient.", "The values without an axis are for grains of all orientations side by side.", "While one sign of carrier conducts, the coefficient depends on how the relaxation time changes with energy, and not on its length. The second set of values has scattering in proportion to the density of states, which in doped crystals missed measurements by more, nearly always falling short, and sometimes had the wrong sign.", "Doping only moves the Fermi level in the static crystal's bands, which is crude at 10²¹ per cm³. Phonon drag and polarons are left out, and whether the crystal can be so doped or so heated isn't calculated.", "The remaining notes are on the crystal's structure and ground state.", "Sm is calculated as trivalent, with its 4f electrons held in the core, so their moment and levels are left out. Its PAW file is pslibrary's, regenerated with an added f projector that was set by agreement with VASP.", "Sm's empty 4f level may really lie below the conduction band, and narrow the gap.", "The gap in r²SCAN is usually too narrow, unless a real 4f level lies inside it."], "caution": "Some of these results are doubtful; see the notes after them.", "structure": {"cell": {"a": 4.063, "c": 19.901}, "sites": [["Na", "3a", 0, 0, 0], ["Sm", "3b", 0, 0, 0.5], ["S", "6c", 0, 0, 0.2443]], "relaxed_in": "r²SCAN", "starting_structure": "a calculated one from the Materials Project"}, "values": {"net_doping_per_cm3": [1e+18, 1e+19, 1e+20, 1e+21], "seebeck_coefficient_microvolt_per_K": {"300 K": [615, 420, 240, 90], "600 K": [730, 532, 336, 158], "900 K": [787, 588, 391, 203]}, "seebeck_coefficient_with_scattering_by_density_of_states_microvolt_per_K": {"300 K": [475, 282, 127, 57], "600 K": [631, 434, 247, 106], "900 K": [706, 508, 314, 142]}, "seebeck_coefficient_by_axis_microvolt_per_K": {"a": {"300 K": [597, 403, 234, 104], "600 K": [740, 543, 349, 173], "900 K": [801, 603, 406, 217]}, "c": {"300 K": [649, 450, 250, 66], "600 K": [710, 512, 314, 127], "900 K": [754, 556, 358, 167]}}, "conductivity_over_relaxation_time_1e18_per_ohm_m_s": {"300 K": [0.019, 0.19, 1.8, 16], "600 K": [0.017, 0.17, 1.7, 16], "900 K": [0.016, 0.16, 1.6, 15]}, "conductivity_over_relaxation_time_by_axis_1e18_per_ohm_m_s": {"a": {"300 K": [0.019, 0.18, 1.6, 15], "600 K": [0.016, 0.16, 1.6, 16], "900 K": [0.016, 0.16, 1.6, 16]}, "c": {"300 K": [0.02, 0.2, 2.1, 17], "600 K": [0.018, 0.18, 1.7, 15], "900 K": [0.015, 0.15, 1.4, 13]}}, "fermi_level_below_the_valence_band_top_eV": {"300 K": [-0.11, -0.05, 0.02, 0.13], "600 K": [-0.29, -0.17, -0.05, 0.11], "900 K": [-0.49, -0.32, -0.13, 0.07]}, "conductivity_mass_in_electron_masses": {"300 K": [1.5, 1.5, 1.6, 1.8], "600 K": [1.7, 1.7, 1.7, 1.8], "900 K": [1.8, 1.8, 1.8, 1.9]}, "seebeck_mass_in_electron_masses": {"300 K": [2.6, 2.6, 2.9, 3.2], "600 K": [3.1, 3.1, 3.2, 3.3], "900 K": [3.2, 3.2, 3.2, 3.3]}, "highest_power_factor_over_relaxation_time_1e10_W_per_m_K2_s": {"300 K": 14, "600 K": 40, "900 K": 63}, "doping_at_that_power_factor_per_cm3": {"300 K": 5e+20, "600 K": 1e+21, "900 K": 1e+21}, "seebeck_coefficient_at_that_power_factor_microvolt_per_K": {"300 K": 134, "600 K": 158, "900 K": 203}, "gap_of_these_bands_eV": 2.53}, "ground_state": {"method": "r²SCAN", "program": "our DFT code", "energy_above_hull_meV_per_atom": 0, "magnetic_order_without_4f_moments": "none"}, "notes_on_the_results": {"notes": ["The bands have a gap of 2.53 eV, against a gap of 2.58 eV without spin–orbit coupling. The 4f electrons of Sm are held in the core. That leaves out their moments, which would scatter the carriers, and their levels, which may lie in the gap and trap them.", "Within 0.3 eV of their top, the valence bands have maxima at Γ (one valley), at Γ (one valley, 0.05 eV lower) and at Γ (one valley, 0.16 eV lower).", "The highest power factor is sought among the dopings of 10¹⁷ to 10²¹ per cm³ that give the coefficient the carriers' own sign, and leave the Fermi level within 0.5 eV of the gap. At 600 and 900 K it is still rising at one of those limits.", "The remaining notes are on the crystal's structure and ground state.", "Learned potentials relaxed some other structures of this formula and put them higher, and DFT didn't calculate them, so one may still be lower."]}, "run_times": {"this_property": ["VASP, r²SCAN single point, 2 runs (4 atoms): 25 s (49 k-points, light settings) and 92 s (242 k-points) on 4 vCPUs (AMD EPYC).", "VASP, r²SCAN single point with band energies (4 atoms, 108 k-points, bands at 77 k-points): 2.0 min on 4 vCPUs (AMD EPYC).", "VASP, r²SCAN+SOC single point with band energies, 3 runs (4 atoms, 108 k-points): from 3.7 min (bands at 58 k-points) to 6.3 min (bands at 160 k-points) on 16 vCPUs (AMD EPYC), summing to 14 min.", "BoltzTraP2, band interpolation and Boltzmann transport (4 atoms, 4 bands, 250 irreducible k-points): 5 s on 4 vCPUs (AMD EPYC).", "BoltzTraP2, band interpolation and search for valleys (4 atoms, 4 bands, 250 irreducible k-points): 4 s on 4 vCPUs (AMD EPYC).", "Together these used 4.1 vCPU-hours."]}}